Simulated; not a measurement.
{"formula": "RhPt6Sn", "space_group": "P4/mmm", "property": "magnetic moments under pressure", "method": {"name": "r²SCAN, from cells of slightly less and more volume with the shape and atoms relaxed, at 0 K", "program": "dft", "known_error": "In our tests of r²SCAN on three strongly magnetic metals, the net moment's fall with pressure was within 12% of the measured one in two of them, but three times too small in YFe₂, and in 29 crystals whose d ln m/d ln V was 1 or more, another meta-GGA found no magnetic order in half, and typically differed by a factor of two in the rest."}, "notes": ["The values leave out spin–orbit coupling.", "The remaining notes are on the crystal's structure and ground state.", "The magnetic orders were compared without spin–orbit coupling, which is strong on Rh, and can change which is lowest.", "r²SCAN can give a metal moments that are too large, or that the real one lacks, and can choose the wrong order."], "values": {"log_moment_slope_with_log_volume": 3.0, "hydrostatic_bulk_modulus_GPa": 236}, "structure": {"cell": {"a": 3.974, "c": 7.939}, "sites": [["Rh", "1a", 0, 0, 0], ["Pt", "1c", 0.5, 0.5, 0], ["Pt", "1d", 0.5, 0.5, 0.5], ["Pt", "4i", 0, 0.5, 0.2436], ["Sn", "1b", 0, 0, 0.5]], "relaxed_in": "r²SCAN", "starting_structure": "a calculated one from the Alexandria database"}, "ground_state": {"method": "r²SCAN", "program": "dft", "energy_above_hull_meV_per_atom": 51, "magnetic_order": "antiferromagnetic"}, "notes_on_the_results": {"notes": ["With 2% less and more volume (steps of 0.02 in ln V), and the shape and atoms relaxed, in the same magnetic order, the pressure changes by +4.98 and −4.45 GPa, which is a bulk modulus of 236 GPa. Each 1% of volume changes a by 0.32% and c by 0.35%.", "The integral of the spin density's size, which is 0.31 μB per atom, changes by −5.85% when squeezed and by +6.16% when stretched, so d ln m/d ln V is 3.00."]}, "run_times": {"this_property": ["r²SCAN relaxation in a fixed cell, 7 runs (16 atoms, 392 k-points, spin-polarised): from 21 s (1 step) to 47 s (3 steps) on 16 vCPUs, summing to 3.7 min."]}}